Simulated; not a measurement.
{"formula": "Y3VO7", "space_group": "C222_1", "property": "band gap under pressure", "method": {"name": "r²SCAN, from cells of slightly less and more volume with the shape and atoms relaxed, at 0 K", "program": "dft", "known_error": "In our tests of r²SCAN on nine mostly stiff crystals without moments, the gap's dE/d ln V was on average 1.0 eV from the measured one and its dE/dP 7 meV per GPa, though a soft crystal's error per GPa can be many times that."}, "notes": ["The remaining notes are on the crystal's structure and ground state.", "The gap in r²SCAN is typically 20 to 30% too narrow, by our tests."], "caution": "Some of these results are doubtful; see the notes after them.", "values": {"gap_slope_with_pressure_meV_per_GPa": 1.8, "gap_slope_with_log_volume_eV": -0.26, "least_direct_gap_slope_with_log_volume_eV": -1.37, "hydrostatic_bulk_modulus_GPa": 150}, "structure": {"cell": {"a": 7.475, "b": 10.297, "c": 7.247}, "sites": [["Y", "4a", 0.05, 0, 0], ["Y", "8c", 0.2308, 0.2721, 0.7623], ["V", "4a", 0.5089, 0, 0], ["O", "4b", 0, 0.1292, 0.25], ["O", "4b", 0, 0.5578, 0.25], ["O", "4b", 0, 0.8596, 0.25], ["O", "8c", 0.164, 0.3763, 0.0478], ["O", "8c", 0.1975, 0.3767, 0.4792]], "relaxed_in": "r²SCAN", "starting_structure": "a guess, made by putting other elements into another crystal's structure, and relaxing or resizing it with learned potentials"}, "ground_state": {"method": "r²SCAN", "program": "dft", "energy_above_hull_meV_per_atom": 71, "band_gap_eV": 1.84, "magnetic_order": "none"}, "notes_on_the_results": {"notes": ["With 2% less and more volume (steps of 0.02 in ln V), and the shape and atoms relaxed, the pressure changes by +3.13 and −2.87 GPa, which is a bulk modulus of 150 GPa. Each 1% of volume changes a by 0.49%, b by 0.30% and c by 0.22%.", "The r²SCAN gap changes by +4 meV when squeezed and by −6 meV when stretched, so dE/d ln V is −0.26 eV and dE/dP is 1.8 meV per GPa.", "The least direct gap changes by +27 meV when squeezed and by −28 meV when stretched, so its dE/d ln V is −1.37 eV and its dE/dP is 9.2 meV per GPa.", "A small strain leads to a lower energy, so the structure may be unstable, and these results are for it with its symmetry kept.", "A slope of under 1 eV in the volume is within the method's error, so even its sign is unsure.", "The remaining notes are on the crystal's structure and ground state.", "An estimate puts this formula's other structure higher. It rests on a stored DFT result in the DFT code's r²SCAN+rVV10, shifted by a fit to the scale of the DFT code's r²SCAN. Only the shift depends on a structure that a learned potential relaxed."]}, "run_times": {"this_property": ["r²SCAN relaxation in a fixed cell, 6 runs (22 atoms, 144 k-points): from 23 s (3 steps) to 38 s (5 steps) on 16 vCPUs (AMD EPYC), summing to 3.1 min.", "r²SCAN single point with band energies, 3 runs (22 atoms, 36 k-points, bands at 36 k-points): 13 to 16 s each on 16 vCPUs (AMD EPYC), summing to 42 s.", "Together these used 61 vCPU-minutes."]}}